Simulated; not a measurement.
{"formula": "Ti5Sb3N", "space_group": "P6_3/mcm", "property": "plasma frequency and Fermi velocity", "method": {"name": "r²SCAN", "program": "The DFT code and BoltzTraP2 26.3.1", "known_error": "In our tests on 28 metals, its plasma frequencies missed the measured ones by 13% in the median and were mostly too high, most of all in the magnets Fe and FeSn, at 1.7 and 2.6 times the measured."}, "notes": ["BoltzTraP2 interpolated the bands from 952 irreducible k-points. The sums over the Fermi surface are at 300 K, without spin–orbit coupling. The plasma frequency is Drude's, unscreened. All electrons are taken to have one mean free path λ, which isn't calculated. Correlations that make electrons heavier are left out.", "These are the figures of the magnetic order that is given, and can change much with that order."], "caution": "The crystal's structure or ground state is in some doubt; see the notes after the results.", "structure": {"cell": {"a": 7.922, "c": 5.54}, "sites": [["Ti", "4d", "1/3", "2/3", 0], ["Ti", "6g", 0.2076, 0, 0.25], ["Sb", "6g", 0.5962, 0, 0.25], ["N", "2b", 0, 0, 0]], "relaxed_in": "r²SCAN", "starting_structure": "a calculated one from the Alexandria database"}, "values": {"plasma_frequency_eV": 2.02, "rms_fermi_velocity_1e5_m_per_s": 1.9, "resistivity_times_mean_free_path_1e-16_ohm_m2": 26.0, "lowest_plasma_frequency_eV": 1.54, "highest_plasma_frequency_eV": 2.75, "resistivity_times_mean_free_path_along_best_axis_1e-16_ohm_m2": 15.3, "resistivity_times_mean_free_path_along_worst_axis_1e-16_ohm_m2": 39.9, "spin_polarisation_of_current_percent": -4}, "ground_state": {"method": "r²SCAN", "program": "dft", "energy_above_hull_meV_per_atom": 49, "magnetic_order": "ferromagnetic", "kind_of_order_is_decided_in_this_method": false}, "notes_on_the_results": {"notes": ["The plasma frequency is 1.54 eV in the ab plane and 2.75 along c, with a root mean square of 2.02.", "The resistivity times λ is 39.9 × 10⁻¹⁶ Ω m² in the ab plane and 15.3 along c, with a harmonic mean of 26.0.", "The mean plasma frequency is 1.41 eV for the majority spin and 1.46 eV for the minority spin, which add in squares. In these sums the two spins have 0.23 and 0.49 states per eV and atom, with root-mean-square velocities of 2.33 and 1.66 × 10⁵ m/s. With one relaxation time, the current's spin polarisation is 4%, in favour of the minority spin.", "The remaining notes are on the crystal's structure and ground state.", "The magnetic order is undecided, since the lowest states are too close to rank with confidence. DFT often gives a metal weak moments that the real one lacks, so this one's may not be real."]}, "run_times": {"this_property": ["r²SCAN single point with band energies, 10 runs (18 atoms, 441 k-points, spin-polarised): from 30 s (bands at 35 k-points) to 84 s (bands at 476 k-points) on 16 vCPUs (AMD EPYC), summing to 11 min.", "BoltzTraP2, band interpolation and Boltzmann transport, 5 runs (18 atoms, 17 bands): from 3 s (35 irreducible k-points) to 20 s (952 irreducible k-points) on 4 vCPUs (AMD EPYC), summing to 37 s.", "Together these used 2.9 vCPU-hours."]}}